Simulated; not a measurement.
{"formula": "Eu5SiO4Cl6", "space_group": "C2/c", "property": "effective masses", "method": {"name": "r²SCAN without spin–orbit coupling or phonons, as the bare bands' conductivity masses, averaged over each edge's carriers at 300 K", "program": "The DFT code and BoltzTraP2 26.3.1", "known_error": "We have no test on magnets or on bands as narrow as its holes', whose masses depend strongly on the functional, and whose real carriers often hop as small polarons."}, "notes": ["A carrier's mass is the harmonic mean over directions.", "The distance to the next band is the least at one k-point, among the states within 0.1 eV of the edge.", "A density-of-states mass is that of one band with both spins which would hold as many carriers.", "Spin–orbit coupling on its heavy atoms can change the masses markedly.", "The moments are held in their order, which a real crystal may have lost at 300 K. Another order, even of nearly the same energy, can halve or double a heavy mass.", "Values are capped at 50 mₑ. A heavier mass is only rough, and the interpolation's noise can make it far too light.", "r²SCAN puts europium's filled 4f states too high, so the holes here may be theirs where a real crystal's aren't.", "The remaining notes are on the crystal's structure and ground state.", "r²SCAN can make the volume of a compound of divalent Eu 5% too small.", "r²SCAN puts europium's filled 4f states too high, so the real gap may be much wider than r²SCAN's.", "r²SCAN can choose the wrong magnetic order, or give one to a crystal that really has none."], "caution": "Some of these results are doubtful; see the notes after them.", "structure": {"cell": {"a": 8.918, "b": 13.93, "c": 11.102, "beta": 103.41}, "sites": [["Eu", "4e", 0, 0.7004, 0.25], ["Eu", "8f", 0.054, 0.1293, 0.4812], ["Eu", "8f", 0.1519, 0.4212, 0.1316], ["Si", "4e", 0, 0.9223, 0.25], ["O", "8f", 0.0818, 0.0187, 0.8744], ["O", "8f", 0.1291, 0.1484, 0.7126], ["Cl", "4c", 0.25, 0.25, 0], ["Cl", "4e", 0, 0.2546, 0.25], ["Cl", "8f", 0.1307, 0.3507, 0.5477], ["Cl", "8f", 0.176, 0.4694, 0.8601]], "relaxed_in": "r²SCAN", "starting_structure": "a measured one from the Crystallography Open Database"}, "values": {"electron_mass_mₑ": 0.45, "electron_masses_by_direction_mₑ": {"at 8° from the normal to the bc plane": 0.45, "across that direction": 0.46}, "electron_density_of_states_mass_mₑ": 0.28, "effective_density_of_conduction_states_at_300_K_per_cm3": 3.7e+18, "conduction_bottom_at": "Γ", "distance_to_the_next_conduction_band_of_its_spin_eV": 0.19, "distance_to_the_conduction_bottom_of_the_other_spin_eV": 0.49, "hole_mass_mₑ": "over 50", "hole_masses_by_direction_mₑ": {"normal to the ab plane": "over 50", "along b": "over 50", "along a": "over 50"}, "hole_density_of_states_mass_mₑ": 22, "effective_density_of_valence_states_at_300_K_per_cm3": 2.6e+21, "valence_top_at": "Γ", "distance_to_the_next_valence_band_of_its_spin_eV": 0.0, "distance_to_the_valence_top_of_the_other_spin_eV": "over 3"}, "ground_state": {"method": "r²SCAN", "program": "dft", "energy_above_hull_meV_per_atom": 0, "magnetic_order": "ferromagnetic"}, "notes_on_the_results": {"notes": ["Holes, whose edge lies at Γ: 320 mₑ normal to the ab plane, 640 along b and 930 along a, with a harmonic mean of 520. Their density-of-states mass, that of one band with both spins which would hold as many carriers as all their valleys do, is 22.3 mₑ. At the edge's own wavevector, the next band of its spin lies 0.02 eV lower. Among the states within 0.1 eV of the edge, that vertical distance falls to zero. The other spin's edge lies about 4.32 eV lower.", "The gap of these bands, 1.16 eV, is well under HSE06's, 3.12, so their edges may be other states than the real ones, or have other shapes.", "A check of the slopes at some points suggests that the interpolation makes the holes about 13% too heavy."]}, "run_times": {"this_property": ["r²SCAN single point with band energies, 7 runs (32 atoms, 72 k-points, spin-polarised): from 88 s (bands at 32 k-points) to 3.7 min (bands at 160 k-points) on 16 vCPUs (AMD EPYC), summing to 21 min.", "BoltzTraP2, band interpolation and Boltzmann transport (32 atoms, 75 bands, 217 irreducible k-points): 11 s on 4 vCPUs (AMD EPYC).", "Together these used 5.5 vCPU-hours."]}}